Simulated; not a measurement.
{"formula": "Li2SrGeS4", "space_group": "I-42m", "property": "point defect", "of": {"defect": "Sb on Ge's site"}, "method": {"name": "r²SCAN supercell at one k-point, searched from several starting structures in PBEsol, corrected for its size, and set against HSE06's band edges", "program": "VASP 6.6.1, with our DFT code for the band edges and the permittivity, and pydefect 0.10.1 for the correction"}, "notes": ["Charges from +1 to −1 were calculated, in a supercell of 48 atoms whose images lie 10.2 Å apart. There, at one mean-value k-point, away from Γ, VASP relaxed eleven defect structures with PBEsol, and then, with r²SCAN, the best at each charge that the defect held. A relaxation stops, often at its first step in the second functional, once it is predicted to gain under 4 meV more in the first or 8 meV in the second, and that gain is counted. One that runs out of steps may have up to 50 meV left. The size correction (after Kumagai and Oba) uses a static permittivity of 8.7 to 9.9 by axis.", "The remaining notes are on the crystal's structure and ground state.", "The gap in r²SCAN is typically 20 to 30% too narrow, by our tests."], "caution": "Some of these results are doubtful; see the notes after them.", "values": {"host_band_gap_eV": 3.25, "stable_charges": [1, 0, -1], "transition_levels": [{"charges": "+1/0", "above_valence_band_eV": 2.13, "below_conduction_band_eV": 1.11}, {"charges": "0/-1", "above_valence_band_eV": 2.53, "below_conduction_band_eV": 0.71}], "formation_energy_with_fermi_level_at_valence_band_top_eV": {"+1": -1.03, "0": 1.11, "-1": 3.64}, "formation_energy_with_fermi_level_in_mid_gap_eV": 0.6, "growth_for_these_energies": {"favours_the_defect": "most", "chemical_potentials_from_elements_at_0_K_eV": {"Sb": -0.62, "Ge": -1.6}, "in_equilibrium_with": ["solid Li₂S from the Materials Project", "solid SrS from the Materials Project", "solid Li₃SbS₄ from the Materials Project", "solid Sr₂Sb₂S₅ (structure by analogy)"]}, "unpaired_electrons": {"+1": 0, "0": 1, "-1": 0}, "capture_of_a_carrier": {"charge_before": 0, "captures": "hole", "zero_phonon_line_eV": 2.13, "relaxation_energy_eV": 0.66, "mean_phonon_energy_meV": 38, "huang_rhys_factor": 17.3, "classical_barrier_to_nonradiative_capture_eV": 0.82, "emission_peak_if_radiative_eV": 1.47, "emission_width_at_300_K_eV": 0.47}}, "structure": {"cell": {"a": 6.56, "c": 7.822}, "sites": [["Li", "4d", 0, 0.5, 0.25], ["Sr", "2a", 0, 0, 0], ["Ge", "2b", 0, 0, 0.5], ["S", "8i", 0.1959, 0.1959, 0.3379]], "relaxed_in": "r²SCAN", "starting_structure": "a measured one from the Crystallography Open Database"}, "ground_state": {"method": "r²SCAN", "program": "our DFT code", "energy_above_hull_meV_per_atom": 0, "magnetic_order": "none"}, "notes_on_the_results": {"notes": ["Aligned by the mean electrostatic potential, HSE06's valence-band top lies 0.44 eV below r²SCAN's, and its conduction-band bottom 0.23 eV above r²SCAN's, whose gap is 2.58 eV with the supercell's settings. Unless it is said below, a deep level stays put while those edges move, so its depth changes by that edge's shift.", "At a charge of +1, it has 4 S at 2.34 Å, where Ge had 4 S at 2.22 Å. At a charge of 0, with one unpaired electron and 91% of the atoms' spin on one Sb and four S, it has 4 S at 2.45 Å, where Ge had 4 S at 2.22 Å. At a charge of −1, it has 4 S at 2.54 to 2.57 Å, where Ge had 4 S at 2.22 Å.", "At a charge of 0 the defect can capture a hole from the valence-band top, which frees 2.13 eV. The atoms then move, by 2.1 amu^½ Å in mass-weighted distance, and give 0.66 eV to phonons, so the emission peaks at 1.47 eV. Of that relaxation, 0.19 eV is the correction for the cell's size, mostly for the ions' polarisation beyond it. The motion and its forces are only those within the cell. By the forces that set off that motion, the phonons' mean energy is 38 meV, and so the Huang–Rhys factor is 17. That makes the band 0.37 eV wide at half its height in the cold, and 0.47 eV at 300 K. The two states' parabolas cross 0.82 eV up, which is the classical barrier to capture without light. Any error in HSE06's gap passes into these energies. Stiff modes rule the phonons' mean energy, so the Huang–Rhys factor is a lower bound. In our tests in GaN, this method's emission peaks were 0.15 to 0.9 eV too low.", "With the Fermi level less than 1.03 eV above the valence-band top its energy is below zero, so it would form until it had pushed the Fermi level back.", "Only the nearest neighbours are listed, so longer bonds may be left out. HSE06 often makes so wide a gap too narrow, by a few tenths of an eV or, in the widest, by over 2 eV, so levels may lie further from one edge or both than is given, and one just inside the true gap may be missed. The edges' error also passes into the formation energies of charged states, and of those with a shallow or localised carrier."], "on_the_method": {"known_error": "Twenty donors' levels were 0.15 eV from measured ones on average, but the seven deeper than 0.1 eV were 0.4 off and the worst 1.4; formation energies were 0.5 eV off for Schottky and Frenkel pairs, nearly all in halides, and a like calculation of neutral oxygen vacancies was 0.8 eV off."}}, "run_times": {"this_property": ["Our DFT code, r²SCAN single point (8 atoms, 75 k-points): 6 s on 4 vCPUs (Intel Xeon).", "Our DFT code, HSE06 single point with band energies (8 atoms, 75 k-points, bands at 3 k-points): 24 s on 16 vCPUs (AMD EPYC).", "Our DFT code, r²SCAN single point with band energies (8 atoms, 5×5×5 k-mesh, bands at 4 k-points): 5 s on 4 vCPUs (Intel Xeon).", "Our DFT code, r²SCAN DFPT Γ-point phonons, permittivity and Born charges with their ground state (8 atoms, 5×5×5 k-mesh, further k-points of its own for the field's response): 18 s on 16 vCPUs (AMD EPYC).", "pydefect, finite-size charge corrections, 12 runs: 1 to 2 s each on 4 vCPUs (AMD EPYC), summing to 20 s.", "Its runs, timed or not, include those on the perfect crystal, and any on an element, but not those behind its hull of competing phases."]}}